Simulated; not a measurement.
{"formula": "V3Ir2Pt", "space_group": "P4/mmm", "property": "orbital make-up of the electronic states", "method": {"name": "r²SCAN, with Löwdin's projections of the states", "program": "our DFT code", "known_error": "In our tests on 61 crystals, our DFT code and VASP agreed within 0.05 eV on a centre and 1 point on a share nine times in ten, but another choice of orbitals often changes a share by 10 to 60% of itself, and typically moves a centre by 0.1 eV, or by 0.3 for an early metal's d and 0.7 for a metal's p."}, "notes": ["Our DFT code projects the states on free atoms' orbitals, made orthogonal by Löwdin's method, and our own script averages over energy, so counts and shares are approximate.", "A shell's centre is the mean energy of the middle 80% of its filled states, over all its element's atoms, and its marks are the means around their 10% and 90% points. Its count includes its share of the bonds, so a formally empty shell has one too.", "Energies are from the Fermi level, and states are counted down to −12 eV, or −17 for V 3d. A shell may have gaps between its marks, so its centre is a mean and needn't be a level. Weight in a distant band can pull a mark far out, and the centre too.", "Densities of states are of both spins, and are converged to about 5%, except beside narrow peaks and in dips. Those at the Fermi level are averaged over about 0.1 eV, so beside a steep edge they take in its tail.", "The rest of the states lies in shells that aren't named, such as most elements' outer s, or in no orbital, as between the atoms. Most metals' empty p shells aren't projected on, so their neighbours' counts and shares take in part of that weight.", "These states are calculated without spin–orbit coupling, which would split Ir 5d and Pt 5d."], "caution": "The crystal's structure or ground state is in some doubt; see the notes after the results.", "values": {"filled_shells": {"V 3d": {"electrons_per_atom": 3.9, "centre_eV": -2.02, "lower_mark_eV": -5.2, "upper_mark_eV": -0.3}, "Ir 5d": {"electrons_per_atom": 7.9, "centre_eV": -3.59, "lower_mark_eV": -5.6, "upper_mark_eV": -1.2}, "Pt 5d": {"electrons_per_atom": 8.9, "centre_eV": -4.27, "lower_mark_eV": -6.1, "upper_mark_eV": -2.1}}, "states_at_the_fermi_level_per_eV_per_atom": 0.87, "mean_states_per_eV_per_atom_in_ranges_from_the_fermi_level": {"−1.5 to 0 eV": 1.03, "−0.3 to 0 eV": 1.0, "0 to 0.3 eV": 0.75, "0 to 1.5 eV": 1.0}, "shares_at_the_fermi_level_percent": {"V 3d": 69, "Ir 5d": 17, "Pt 5d": 4, "the rest": 10}, "states_at_the_fermi_level_per_eV_per_atom_of_its_element": {"V 3d": 1.21, "Ir 5d": 0.44, "Pt 5d": 0.19}}, "structure": {"cell": {"a": 2.727, "c": 11.166}, "sites": [["V", "1a", 0, 0, 0], ["V", "2g", 0, 0, 0.3263], ["Ir", "2h", 0.5, 0.5, 0.1637], ["Pt", "1d", 0.5, 0.5, 0.5]], "relaxed_in": "r²SCAN", "starting_structure": "a calculated one from the Alexandria database"}, "ground_state": {"method": "r²SCAN", "program": "our DFT code", "energy_above_hull_meV_per_atom": 46, "magnetic_order": "antiferromagnetic"}, "notes_on_the_results": {"notes": ["Within 1.5 eV of the Fermi level the density of states, per eV and atom and averaged over about 0.1 eV, is highest (1.51) at +1.35 eV. Within 1.5 eV of the Fermi level it is lowest (0.61) at +0.35 eV.", "The remaining notes are on the crystal's structure and ground state.", "DFT often gives a metal weak moments that the real one lacks, so this one's may not be real."]}, "run_times": {"this_property": ["Our DFT code, r²SCAN single point with density of states, 2 runs (12 atoms, 9×9×9 k-mesh, 17×17×17 k-mesh for the density of states, spin-polarised): 74 s each on 16 vCPUs (AMD EPYC)."]}}